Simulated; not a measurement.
{"formula": "FeMo3S4", "space_group": "P-1", "property": "relaxed structure and formation energy", "method": {"name": "r²SCAN", "program": "dft", "known_error": "On compounds other than oxides and halides in our tests, it missed measured formation enthalpies by 0.06 eV per atom and volumes by 1.6% on average. Its competing phases and elements may have used one too. Put on one zero, their energies agreed within 0.13 meV per atom in nine of ten, but about one magnetic run in fifty ended in another state."}, "notes": ["A learned potential took the relaxation's first steps, and DFT finished it. No distortion of lower symmetry was looked for, except any that an order of spins or orbitals brings, so the crystal may be unstable against one.", "The hull is built from a list of measured and predicted phases of these elements, in the same method. Most of those were relaxed by a learned potential and then loosely by DFT, which in a few left the potential's cell as it was.", "In our tests the cohesive energies of 22 transition metals missed by 0.4 eV per atom on average, and a compound carries its elements' errors in proportion.", "A label such as Mo1 counts that element's sites, in the structure's order.", "The formation energy is relative to ferromagnetic bcc Fe, bcc Mo and orthorhombic S₈.", "Our list of phases has no other structure of this formula, so none was compared.", "Its gap is called direct or indirect in the zone of the magnetic cell, which is twice as large as the crystal's primitive cell and folds its bands.", "r²SCAN's large moments can open a gap in a chalcogenide or pnictide of Fe, Co or Ni that is really a metal, as FeSe is, though a real gap may also be over twice as wide.", "r²SCAN can choose the wrong magnetic order, or give one to a crystal that really has none.", "r²SCAN puts the magnetic metals Cr, Fe and Co too low in energy beside many of their compounds, so this crystal's energy above the hull may be too high."], "values": {"formation_energy_eV_per_atom": -0.71, "energy_above_hull_meV_per_atom": 23, "cohesive_energy_eV_per_atom": 4.88, "band_gap_eV": 0.46, "gap_is_direct": false, "least_direct_gap_eV": 0.52, "density_g_per_cm3": 5.77, "volume_Å3_per_atom": 16.98, "magnetic_order": "antiferromagnetic", "kind_of_order_is_decided_in_this_method": true, "net_moment_μB_per_formula_unit": 0.0, "dimensions_of_bonding": 3, "is_polar": false, "nearest_neighbours_Å": {"Fe–S": 2.36, "Mo–S": 2.41}, "neighbours": {"Fe": "5 S at 2.36 to 2.74 Å and 1 Fe at 2.41 Å", "Mo1 and Mo3": "5 S at 2.41 to 2.56 Å and 5 Mo (4 at 2.63 to 2.68 and 1 at 3.33 to 3.36 Å)", "Mo2": "5 S at 2.41 to 2.63 Å and 5 Mo (4 at 2.65 to 2.68 and 1 at 3.19 Å)", "S1": "1 Fe at 2.39 Å and 4 Mo (1 at 2.41, 1 at 2.44 and 2 at 2.51 Å)", "S2": "2 Fe at 2.36 and 2.43 Å and 3 Mo (1 at 2.45, 1 at 2.47 and 1 at 2.54 Å)", "S3": "4 Mo at 2.46 to 2.63 Å and 1 Fe at 2.55 Å", "S4": "4 Mo at 2.41 to 2.56 Å and 1 Fe at 2.74 Å"}, "shortest_distances_of_other_pairs_Å": {"Fe–Mo": 3.43}, "lowest_mixture_of_other_formulas": [{"formula": "MoS2", "space_group": "P6_3/mmc", "share_of_atoms": 0.75, "formation_energy_eV_per_atom": -0.977, "structure_is_from": "the Materials Project"}, {"formula": "Fe", "share_of_atoms": 0.125}, {"formula": "Mo", "share_of_atoms": 0.125}], "energy_above_that_mixture_meV_per_atom": 23}, "measured": ["Measured at an unlisted temperature: a = 6.466 Å, b = 6.481 Å, c = 6.502 Å, α = 97.37°, β = 91.33° and γ = 95.94° (Yvon et al., Acta Crystallographica B 36, 685, 1980; COD 2106467). The relaxed volume is 1.2% larger. In the measured cell, the relaxed fractional coordinates put every atom within 0.11 Å of its measured place. One Fe atom's nearest Fe in the measured crystal lies at 2.51 Å, and in the relaxed one those two lie 2.41 Å apart. Either the calculation or the measurement may be at fault, since published coordinates are often much less sure than the cell.", "Measured: volume 16.79 Å³/atom (diffraction)."], "structure": {"cell": {"a": 6.488, "b": 6.516, "c": 6.528, "alpha": 98.13, "beta": 91.67, "gamma": 95.41}, "sites": [["Fe", "2i", -0.0122, 0.1485, 0.4103], ["Mo", "2i", 0.2257, 0.4107, 0.0476], ["Mo", "2i", 0.4162, 0.5375, 0.728], ["Mo", "2i", 0.4558, 0.7765, 0.0988], ["S", "2i", 0.1394, 0.7224, 0.8886], ["S", "2i", 0.2043, 0.187, 0.7121], ["S", "2i", 0.2659, 0.6398, 0.3818], ["S", "2i", 0.361, 0.1401, 0.2261]], "relaxed_in": "r²SCAN", "before_relaxation": {"source": "a measured one from the Crystallography Open Database", "space_group": "P-1", "cell": {"a": 6.466, "b": 6.481, "c": 6.502, "alpha": 97.37, "beta": 91.33, "gamma": 95.94}, "sites": [["Fe", "2i", 0.0003, 0.1569, 0.4049], ["Mo", "2i", 0.2225, 0.4087, 0.0491], ["Mo", "2i", 0.4155, 0.5373, 0.7241], ["Mo", "2i", 0.4571, 0.78, 0.0981], ["S", "2i", 0.143, 0.7227, 0.8885], ["S", "2i", 0.2058, 0.1877, 0.7137], ["S", "2i", 0.267, 0.6366, 0.3809], ["S", "2i", 0.3609, 0.1381, 0.228]]}}, "notes_on_the_results": {"notes": ["Through its 5 S, Fe shares edges with 1 Fe and 2 Mo, and corners with 14 Mo. Through their 5 S, Mo1 and Mo2 each share edges with 1 Fe and 5 Mo, and corners with 4 Fe and 4 Mo (Mo–S–Mo 125 to 133°). Through its 5 S, Mo3 shares edges with 5 Mo, and corners with 6 Fe and 4 Mo (Mo–S–Mo 128 to 133°).", "The relaxed crystal is itself among the listed phases, one from the Materials Project, and the Materials Project or the COD lists a sample in its space group."]}, "run_times": {"relaxation_and_ground_state": ["r²SCAN single point, 24 runs: from 8 s (16 atoms, 40 k-points, spin-polarised) to 54 s (32 atoms, 48 k-points, spin-polarised, light settings) on 16 vCPUs (AMD EPYC), summing to 10 min.", "r²SCAN single point (16 atoms, 192 k-points, spin-polarised): 1.8 min on 4 vCPUs (Intel Xeon Platinum 8259CL).", "r²SCAN single point (16 atoms, 144 k-points, spin-polarised): 3 s on one H100 GPU.", "r²SCAN relaxation, 2 runs (16 atoms, spin-polarised): 4 s (80 k-points, 2 steps) and 5 s (90 k-points, 7 steps) on one H100 GPU.", "r²SCAN relaxation, 4 runs (spin-polarised): from 24 s (32 atoms, 40 k-points, 2 steps) to 85 s (16 atoms, 90 k-points, 9 steps) on 16 vCPUs (AMD EPYC), summing to 3.7 min.", "r²SCAN single point with band energies, 2 runs (32 atoms, 72 k-points, spin-polarised): 53 s (bands at 62 k-points) and 87 s (bands at 140 k-points) on 16 vCPUs (AMD EPYC).", "Together these used 4.4 vCPU-hours and 12 s of an H100."]}}